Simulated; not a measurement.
{"formula": "Pb3O4", "space_group": "Pbam", "property": "dielectric response", "method": {"name": "r²SCAN perturbation theory, at 0 K", "program": "dft", "known_error": "In our tests of r²SCAN on salts of Pb or Bi, without spin–orbit coupling, the static permittivity was typically 17% from the measured one and up to 68% (12 crystals), and no electronic permittivity under 10 was compared with a measurement."}, "notes": ["The indices and the reflectance, at normal incidence, hold well below the gap and above the vibrations, and the polarisability is by Clausius and Mossotti's relation. A single permittivity is a mean over directions, and the single index and the reflectance follow from the mean electronic permittivity. The principal indices are listed lowest first, and the birefringence is their spread.", "Tensors have x along a and y in the plane of a and b, and a Born tensor is that of the atom at its site's listed position, with a row for each direction of the field. An element's sites are numbered in the structure's order.", "The listed frequencies are harmonic, at Γ and transverse, with each degenerate set given once. Stability away from Γ wasn't calculated.", "The remaining notes are on the crystal's structure and ground state.", "The gap in r²SCAN is typically 20 to 30% too narrow, by our tests."], "caution": "Some of these results are doubtful; see the notes after them.", "values": {"static_permittivity": 22.9, "electronic_permittivity": 5.91, "ionic_permittivity": 17.0, "refractive_index": 2.43, "principal_refractive_indices": [2.314, 2.472, 2.503], "birefringence": 0.189, "reflectance_below_the_gap": 0.174, "electronic_polarisability_Å3_per_formula_unit": 17.7, "static_permittivity_tensor": [[32.9, 0, 0], [0, 16.9, 0], [0, 0, 18.9]], "electronic_permittivity_tensor": [[5.36, 0, 0], [0, 6.11, 0], [0, 0, 6.26]], "born_charges_e": [{"site": "Pb1", "mean": 4.14, "tensor": [[2.61, 0.16, 0], [-0.06, 4.79, 0], [0, 0, 5.01]]}, {"site": "Pb2", "mean": 3.04, "tensor": [[3.38, 0.43, 0], [0.35, 2.74, 0], [0, 0, 3.0]]}, {"site": "O1", "mean": -2.53, "tensor": [[-2.13, 0.07, 0], [-0.04, -2.35, 0], [0, 0, -3.12]]}, {"site": "O2", "mean": -2.58, "tensor": [[-2.55, 0.15, 0], [0.52, -2.79, 0], [0, 0, -2.39]]}], "infrared_active_frequencies_cm-1": [46, 64, 68, 83, 90, 155, 155, 265, 278, 294, 301, 350, 372, 380, 383, 462, 498], "permittivity_that_each_adds": [2.31, 4.88, 0.13, 0.07, 0.2, 0.03, 0.63, 4.09, 2.29, 1.27, 0.46, 0.08, 0.05, 0.23, 0.01, 0.25, 0.01], "other_optical_frequencies_cm-1": [31, 38, 48, 49, 80, 85, 94, 100, 216, 263, 266, 299, 306, 321, 326, 333, 376, 380, 390, 445, 515, 516], "highest_polar_longitudinal_frequency_cm-1": 518}, "measured": ["Measured on Pb3O4 (minium, P42/mbc): highest zone-centre phonon 548 cm⁻¹ (powder, 295 K, micro-Raman).", "Measured on Pb3O4 (P42/mbc): refractive index 2.42 (at 671 nm, mineralogical index in lithium light).", "Measured on Pb3O4 (minium, P42/mbc): refractive index 2.4 (at 589 nm).", "Measured on Pb3O4 (tetragonal, P42/mbc): size of the birefringence 0.01 (at 589 nm).", "Measured on Pb3O4 (P42/mbc): static permittivity 17.8 (at 400 MHz).", "Measured on Pb3O4 (P42/mbc): static permittivity 17.8."], "structure": {"cell": {"a": 6.952, "b": 9.948, "c": 3.449}, "sites": [["Pb", "2a", 0, 0, 0], ["Pb", "4h", 0.0071, 0.3099, 0.5], ["O", "4g", 0.1495, 0.1906, 0], ["O", "4h", 0.1559, 0.9078, 0.5]], "relaxed_in": "r²SCAN", "starting_structure": "a calculated one from the Materials Project"}, "ground_state": {"method": "r²SCAN", "program": "dft", "energy_above_hull_meV_per_atom": 35, "magnetic_order": "none"}, "notes_on_the_results": {"notes": ["Of the 17.0 that the ions add to the mean permittivity, 4.88 comes from the vibration at 64 cm⁻¹ (kinetic energy 89% Pb and 11% O), 4.09 from that at 265 cm⁻¹ (91% O) and 2.31 from that at 46 cm⁻¹ (95% Pb). The polar vibrations' mean frequency, weighted by what each adds and taken over inverse squares, is 82 cm⁻¹.", "The lowest optical vibration's kinetic energy is 98% Pb, and the highest one's 98% O.", "With so narrow a gap the electronic permittivity can be far off.", "The structure's symmetry forbids piezoelectricity.", "The remaining notes are on the crystal's structure and ground state.", "The crystal lies 35 meV per atom above another structure of this formula, a measured one (COD 9012124) in space group P4_2/mbc."]}, "run_times": {"this_property": ["r²SCAN DFPT Γ-point phonons, permittivity and Born charges with their ground state (14 atoms, 60 k-points, 672-point k-mesh for the field's response in a reduced basis): 5.0 min on 16 vCPUs (AMD EPYC)."]}}